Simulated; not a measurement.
{"formula": "Ba2DySbO6", "space_group": "Fm-3m", "property": "point defect", "of": {"defect": "interstitial H"}, "method": {"name": "r²SCAN supercell at one k-point, searched from several starting structures in PBEsol, corrected for its size, and set against HSE06's band edges", "program": "VASP 6.6.1, with our DFT code for the band edges and the permittivity, and pydefect 0.10.1 for the correction", "known_error": "Hydrogen's levels were 0.07 eV from measured ones on average in eight semiconductors, though in wide gaps it came out deep where a shallow state is also seen; formation energies were 0.5 eV off for Schottky and Frenkel pairs, nearly all in halides, and a like calculation of neutral oxygen vacancies was 0.8 eV off."}, "notes": ["Charges from +1 to −1 were calculated, in a supercell of 60 atoms whose images lie 10.3 Å apart. There, at one mean-value k-point, away from Γ, VASP relaxed nine defect structures with PBEsol, and then, with r²SCAN, the best at each charge that the defect held. A relaxation stops, often at its first step in the second functional, once it is predicted to gain under 4 meV more in the first or 8 meV in the second, and that gain is counted. One that runs out of steps may have up to 50 meV left. The size correction (after Kumagai and Oba) uses a static permittivity of 22.", "Only its likeliest places were calculated, so a lower one may have been missed. Only the nearest neighbours are listed, so longer bonds may be left out. HSE06 often makes so wide a gap too narrow, by a few tenths of an eV or, in the widest, by over 2 eV, so levels may lie further from one edge or both than is given, and one just inside the true gap may be missed. The edges' error also passes into the formation energies of charged states, and of those with a shallow or localised carrier.", "The remaining notes are on the crystal's structure and ground state.", "Dy is calculated as trivalent, with its 4f electrons held in the core, so their moment and levels are left out. Its PAW file is pslibrary's, regenerated with an added f projector that was set by agreement with VASP.", "The gap in r²SCAN is usually too narrow, but the 4f levels that are left out, above all Pr's and Tb's, can really lie inside a wide gap, and make the real one narrower still.", "The ground state's values with spin–orbit coupling are our DFT code's without it, plus the changes that VASP finds in r²SCAN, since our DFT code can't add it with our PAW files that hold 4f electrons in the core."], "values": {"host_band_gap_eV": 5.64, "stable_charges": [1, -1], "transition_levels": [{"charges": "+1/-1", "above_valence_band_eV": 4.03, "below_conduction_band_eV": 1.6}], "formation_energy_with_fermi_level_at_valence_band_top_eV": {"+1": -1.3, "-1": 6.77}, "formation_energy_with_fermi_level_in_mid_gap_eV": 1.52, "growth_for_these_energies": {"favours_the_defect": "most", "chemical_potentials_from_elements_at_0_K_eV": {"H": -0.71}, "in_equilibrium_with": ["H₂ gas at 1000 K and 1 bar"]}}, "structure": {"cell": {"a": 8.434}, "sites": [["Ba", "8c", 0.25, 0.25, 0.25], ["Dy", "4a", 0, 0, 0], ["Sb", "4b", 0.5, 0.5, 0.5], ["O", "24e", 0.2639, 0, 0]], "relaxed_in": "r²SCAN", "starting_structure": "a measured one from the Crystallography Open Database"}, "ground_state": {"method": "r²SCAN", "program": "our DFT code", "energy_above_hull_meV_per_atom": 0, "magnetic_order_without_4f_moments": "none"}, "notes_on_the_results": {"notes": ["Aligned by the mean electrostatic potential, HSE06's valence-band top lies 0.79 eV below r²SCAN's, and its conduction-band bottom 0.27 eV above r²SCAN's, whose gap is 4.58 eV with the supercell's settings. These values leave out spin–orbit coupling, which hardly changes the ground state's gap. The 4f electrons of Dy are held in the core, so any band edge, level or trapping that they would bring is left out. Unless it is said below, a deep level stays put while those edges move, so its depth changes by that edge's shift.", "The level (+1/−1) takes more than one electron at once (negative U), and there the charge 0 lies 0.34 eV higher with its electron self-trapped (and its self-interaction taken out).", "At a charge of +1, it has 1 O at 0.98 Å. At a charge of −1, it has 1 Dy at 2.04 Å, 2 O at 2.28 Å and 2 Ba at 2.34 Å.", "The following capture's numbers are only for information, and aren't settled, since one of its two states is never stable. At a charge of 0 the defect can capture a hole from the valence-band top, which frees 4.38 eV. The atoms then move, by 4.1 amu^½ Å in mass-weighted distance, and give 1.59 eV to phonons, so the emission peaks at 2.79 eV. Of that relaxation, 0.37 eV is the correction for the cell's size, mostly for the ions' polarisation beyond it. The motion and its forces are only those within the cell. By the forces that set off that motion, the phonons' mean energy is 72 meV, and so the Huang–Rhys factor is 22. That makes the band 0.80 eV wide at half its height in the cold, and 0.85 eV at 300 K. The two states' parabolas cross 1.2 eV up, which is the classical barrier to capture without light. Any error in HSE06's gap passes into these energies. This capture is at the level (+1/0), 4.38 eV above the valence-band top and 1.26 eV below the conduction-band bottom. That isn't among the levels above, since the state at a charge of 0 misses being stable by 0.34 eV where it comes nearest. In that state the electron traps itself. 30% of its orbital is on one Sb, with 46% in all on five O nearby. The Sb's 6 bonds to O, of 1.94 to 2.10 Å, lengthen by between 0.01 and 0.27 Å.", "With the Fermi level at the valence-band top, the formation energy is 3.07 eV at a charge of 0. By these runs that charge is never stable.", "H₂ is taken as no richer than at 1000 K and 1 bar, and all else is at 0 K. Steam and hydrogen's other gaseous compounds are counted only as solids at 0 K, so in a crystal that hydrogen reduces easily the true formation energy is higher. With the Fermi level less than 1.30 eV above the valence-band top its energy is below zero, so it would form until it had pushed the Fermi level back."]}, "run_times": {"this_property": ["Our DFT code, r²SCAN single point (10 atoms, 4×4×4 k-mesh): 7 s on 4 vCPUs (Intel Xeon Platinum 8488C).", "Our DFT code, HSE06 single point with band energies (10 atoms, 4×4×4 k-mesh, bands at 1 k-point): 17 s on 16 vCPUs (Intel Xeon).", "Our DFT code, r²SCAN single point with band energies (10 atoms, 5×5×5 k-mesh, bands at 4 k-points): 6 s on 4 vCPUs (Intel Xeon).", "Our DFT code, r²SCAN DFPT Γ-point phonons, permittivity and Born charges with their ground state (10 atoms, 4×4×4 k-mesh, 4×4×4 k-mesh for the field's response in a reduced basis, 8×8×8 k-mesh for the sum of the electric susceptibility): 5.1 min on 4 vCPUs (Intel Xeon 6975P-C).", "pydefect, finite-size charge corrections, 14 runs: 2 to 3 s each on 4 vCPUs (AMD EPYC), summing to 32 s.", "Its runs, timed or not, include those on the perfect crystal, and any on an element, but not those behind its hull of competing phases."]}}